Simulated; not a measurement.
{"formula": "CePd2Al2", "space_group": "P4/nmm", "property": "phonon-limited electrical resistivity", "method": {"name": "An attempt at harmonic phonons and their coupling to the electrons by linear response in r²SCAN, without spin–orbit coupling, and then at the Boltzmann equation, whose result our own script scales to the converged plasma energy", "program": "dft", "known_error": "In our tests it gave 0.35 to 1.6 times the measured resistivities of 37 compounds, and typically 0.85 times, but no crystal in those tests has f electrons among its bands."}, "notes": ["The remaining notes are on the crystal's structure and ground state.", "r²SCAN leaves the 4f electron of trivalent Ce at the Fermi level, which can make an insulator a metal. A partly filled 4f shell has several states in r²SCAN, and a calculation can end in one that is up to 0.1 eV per atom above the lowest.", "r²SCAN can give a metal moments that are too large, or that the real one lacks, and can choose the wrong order."], "caution": "Some of these results are doubtful; see the notes after them.", "values": {"resistivity_300K_microohm_cm": null}, "structure": {"origin_choice": 2, "cell": {"a": 4.372, "c": 10.081}, "sites": [["Ce", "2c", 0.25, 0.25, 0.249], ["Pd", "2a", 0.75, 0.25, 0], ["Pd", "2c", 0.25, 0.25, 0.6305], ["Al", "2b", 0.75, 0.25, 0.5], ["Al", "2c", 0.25, 0.25, 0.877]], "relaxed_in": "r²SCAN", "starting_structure": "a measured one from the Crystallography Open Database"}, "ground_state": {"method": "r²SCAN", "program": "dft", "energy_above_hull_meV_per_atom": 7, "magnetic_order": "ferromagnetic", "kind_of_order_is_decided_in_this_method": false}, "notes_on_the_results": {"notes": ["No value is given. The ground state has moments, which a run in PBEsol didn't keep, and this calculation is of the crystal without them.", "The run for the linear response has 3.0 times as many states at the Fermi level as the ground state's, so its coupling could be that of another state. Relaxed again, its volume is 2.1% smaller and its cell's proportions change by 5%. The run's numbers follow all the same. They may be far off.", "The DFT code relaxed the crystal again in r²SCAN, where its volume is 2.1% smaller and its cell's proportions change by 5%. Linear response gave its harmonic phonons and their coupling to the electrons, on a mesh that stands for a supercell 12 Å wide. The electrons' smearing of 0.4 eV, with which the phonons were calculated, can hide a weak charge-density wave. For the sums over the Fermi surface, the phonons and their coupling were interpolated onto a much denser mesh.", "By the Boltzmann equation, phonons give a perfect crystal 54.4 μΩ cm at 300 K, as the inverse of its mean conductivity. It is 41.1 in the plane of a and b, and 155 along c.", "Carriers, in r²SCAN: a plasma energy of 3.18 eV, 2.15 states per eV per atom at the Fermi level, and a root mean square speed of 0.18 × 10⁶ m/s. The plasma energy is a root mean square over directions. It is 3.73 in the plane of a and b, and 1.61 along c. The density of states is averaged over much less than 0.1 eV, and a mean over that range differs from it.", "Scattering: λ = 0.47, and λ_tr = 0.58 with each collision counted by how much it turns the current. Half of λ_tr comes from phonons under 10.5 meV. The lifetime, by Drude's formula, is 8.88 fs.", "In μΩ cm, the resistivity is 1207 λ_tr over the square of the plasma energy in eV, times 0.97 for how fully 300 K excites the phonons, and times 0.81 for the rest: the current favours the states that scatter least, and the bands change within kT of the Fermi level. With only the temperature and the phonons' excitation changed, as in Ziman's formula, it rises by 0.356% per K at 300 K, and falls to 10.3 μΩ cm at 77 K, where that formula errs high. Half of the resistivity at 77 K comes from phonons under 9.3 meV.", "The mean free path, weighted by the current, is 2.72 nm. That is so short that a real crystal's resistivity would begin to saturate, below this value. A square wire 8 nm wide along a, the best of three directions at right angles, would have 52.9 μΩ cm, if its walls scatter every electron diffusely. Wires in other directions may differ: in our two tests on cubic metals, they gave up to 7% more in NiAl, and about twice as much in ReO₃.", "By Drude's formula, the resistivity is scaled from the plasma energy on the Fermi surface's mesh to the converged one. The mean free path isn't scaled, and its change with the mesh isn't given. With an eighth of the points on the mesh for the Fermi surface, the resistivity comes out 6% lower, and changes by up to 7% along single directions, and the wire's differs by 3%. That is usually mostly the coarser mesh's own error, and no error bar. The full mesh's density of states is within 3% of the converged one. The phonons' own mesh wasn't refined. At q = (0, 0, 0.5), q = (0.5, 0, 0.5) and q = (0.5, 0.5, 0.5) in the reciprocal axes of the cell that is given, where a distortion would double the primitive cell, the phonons are merely interpolated, so an instability there could be missed.", "The Fermi level lies on a narrow peak, where the density of states is 26% above its mean over about 0.2 eV either way. The smeared phonons don't feel that peak, and scattering would wash it out, so λ may be too high. Spin fluctuations are left out, and if they are strong here they would add to the resistivity. r²SCAN treats the f electrons of Ce as ordinary band electrons, which is wrong where they are nearly localised. Their repulsion, which is left out, makes them heavier and scatters the carriers, so the real resistivity may be several times higher. Spin–orbit coupling is left out, which may matter with Ce.", "The remaining notes are on the crystal's structure and ground state.", "The magnetic order is undecided, since the lowest states are too close to rank with confidence."]}, "run_times": {"this_property": ["r²SCAN single point, 2 runs (10 atoms): 10 s (64 k-points) and 30 s (486 k-points) on 4 vCPUs (Intel Xeon).", "r²SCAN relaxation (10 atoms, 196 k-points, 7 steps): 39 s on 4 vCPUs (Intel Xeon).", "r²SCAN DFPT electron–phonon coupling with its ground state, Boltzmann resistivity and Eliashberg equations (10 atoms, 216 k-points, 8-point q-mesh, 4,096-point fine k- and q-mesh): 41 min on 60 vCPUs (Intel Xeon).", "Together these used 41 vCPU-hours."]}}